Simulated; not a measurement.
{"material": "amorphous SiO₂/largely crystalline HfO₂ with an oxide layer of 50% Mo and 50% Ti", "family": "dipole layers between amorphous silica and largely crystalline hafnia", "design": {"dopant": "Mo", "codopant": "Ti", "share": 50}, "added_cations_1e14_per_cm2": {"Mo": 3.63, "Ti": 3.63}, "method": "Learned potentials made this structure. NEP89 quenched the two films, and PET-MAD relaxed them, and then, with every mass set to 25 u, melted the middle of the stack at 5000 K, held it at 3200 K for 4.5 ps, cooled it to 1400 K in 9 ps and then to 100 K, and relaxed it. r²SCAN at 500 eV (PAW, Γ point, dipole correction) then relaxed it for up to 12 steps, towards 0.12 eV/Å. Atoms tagged 0 stayed where the potentials put them, and those tagged 2 moved as one body. The undoped stacks' and crystalline oxides' values were calculated beforehand in the DFT code, with the same PAW files. A threshold shift is the vacuum step of a blank, which is the same stack with a layer of HfO₂, less this stack's.", "check_against_measurements": "This method missed its check: for six elements, differences between mean shifts were 0.32 V off, where 0.25 was allowed and predicting no change gives 0.44. That supports a large change's direction, and not its size. The other quantities are unchecked. No measured shift was compared for Mo. Measured with Ti alone, in other stacks: about +0.25 V for 1 nm of its oxide (Maeng et al., Applied Physics Letters 96, 082905, 2010).", "limits": "There is no silicon channel, gate metal or fixed charge, and the layer was put at the interface by hand. The potentials have no explicit long-range electrostatics. PET-MAD's energies favour large dipoles more than r²SCAN's do, so it probably exaggerates differences between layers. The slab's free faces can set its gap. The melt's height is fixed by an assumed volume for each oxide, which the added thickness mostly repeats.", "note": "This is one small glass. Its step scatters from glass to glass by 0.6 to 1.2 V, depending on the layer, so only the mean of many is a prediction. A state's shares are as the DFT code divides it among the atoms, and another division would give other shares.", "zero_of_the_shifts": "The blank only adds HfO₂ to HfO₂, which should shift nothing, yet its vacuum step lies 0.26 ± 0.05 V from that of the stack with no layer, for an unknown cause. So the zero of these shifts is unsure by about that much, and those from the blank were mostly more negative than the measured ones.", "threshold_shift_of_all_cells_V": {"mean": -0.268, "standard_error": 0.067, "cells": 127, "mean_from_the_stack_with_no_layer": -0.002}, "r2SCAN": {"vacuum_step_hafnia_less_silica_eV": 0.061, "slab_gap_eV": 1.032, "highest_filled_state_shares": {"Si": 0.0, "O": 0.95, "Hf": 0.05, "Ti": 0.0, "Mo": 0.0}, "lowest_empty_state_shares": {"Si": 0.03, "O": 0.37, "Hf": 0.0, "Ti": 0.01, "Mo": 0.59}, "threshold_shift_V": -1.893, "largest_force_left_eV_per_angstrom": 0.38, "dopants": {"Mo": {"effective_coordination_number": 3.96, "oxygen_bond_angstrom": 1.789, "share_of_its_oxygens_on_Si": 0.39, "share_of_its_oxygens_on_Hf": 0.33}, "Ti": {"effective_coordination_number": 4.79, "oxygen_bond_angstrom": 1.898, "share_of_its_oxygens_on_Si": 0.29, "share_of_its_oxygens_on_Hf": 0.62}}, "Si_O_Si_bridges": 40, "oxygens_on_one_Si": 16, "O_O_bonds": 0}, "structure_from_the_learned_potentials": {"cell_angstrom": [10.5, 10.5, 30.0], "elements": "Si O O O O Si O Si O O O O O O O O Si O O O O Si Si O Si Si Si Si O O O O O O O O O Si O O O Si Si O O O Si O Si Si Si Si O O Si O O O O O O O Si Si O O Si Si O Si O O Hf O O O Hf O O Hf O Hf Hf Hf O O O Hf Hf Hf O O O O O O O O O O O Hf O Hf Hf O O O Hf Hf O Hf O Hf O O O O O Hf Hf O O O O O Hf O O O O Hf Hf O Hf O O O O O O O Hf Hf Ti O Ti O O Mo O O O O Mo O O O Mo Mo O O O O O O O O Ti O Ti O", "tags": "1111100110011010000000000111011101111111110010011001101101101011000000012121111111212112121212121221222211211111112122222122211122122111222212221111111111111111111111111111", "positions_angstrom": [[2.579, 10.495, 11.117], [4.154, 8.76, 16.656], [7.497, 9.337, 12.663], [2.13, 4.889, 12.018], [7.403, 0.966, 11.16], [8.188, 0.898, 6.851], [1.486, 5.811, 5.202], [6.479, 2.128, 11.718], [5.038, 4.387, 13.664], [5.612, 6.841, 7.198], [10.018, 4.666, 8.461], [9.783, 0.324, 12.056], [6.838, 4.435, 17.9], [2.063, 1.444, 7.822], [8.711, 9.227, 10.376], [3.98, 1.221, 5.873], [5.26, 0.381, 6.444], [0.76, 6.857, 7.517], [5.217, 0.581, 8.044], [10.128, 4.132, 5.955], [8.543, 2.496, 7.177], [6.962, 6.324, 7.997], [1.515, 7.2, 6.111], [6.756, 0.891, 6.039], [4.861, 9.972, 9.152], [1.097, 5.936, 11.355], [0.159, 1.514, 11.364], [0.76, 8.883, 16.031], [9.312, 0.175, 5.876], [5.216, 1.858, 12.73], [6.144, 3.257, 10.607], [4.485, 0.676, 16.774], [3.102, 7.544, 6.325], [1.376, 8.596, 14.543], [4.738, 5.488, 11.333], [4.062, 0.135, 10.43], [6.231, 9.368, 9.748], [2.119, 8.145, 13.169], [1.661, 10.128, 9.834], [0.011, 1.567, 9.707], [6.462, 5.537, 9.314], [6.955, 8.997, 14.15], [1.259, 4.335, 5.915], [4.125, 8.691, 8.459], [1.45, 5.912, 9.791], [7.865, 5.227, 7.131], [2.407, 1.551, 6.191], [3.295, 7.034, 13.532], [10.259, 6.229, 17.537], [0.943, 5.465, 8.338], [9.067, 4.085, 7.21], [7.703, 9.158, 9.119], [10.419, 7.566, 16.553], [0.387, 9.993, 7.741], [8.351, 10.187, 11.621], [9.932, 2.862, 11.971], [1.448, 0.438, 5.496], [8.633, 6.259, 17.617], [6.668, 2.05, 17.558], [7.754, 7.709, 8.43], [1.15, 7.368, 12.103], [8.077, 10.421, 8.196], [6.108, 4.905, 10.735], [5.751, 2.972, 13.846], [0.643, 8.482, 5.558], [5.111, 9.277, 6.119], [0.287, 9.986, 6.118], [4.492, 8.036, 7.003], [2.027, 2.975, 5.458], [0.948, 0.635, 8.742], [1.867, 4.512, 7.418], [6.029, 9.69, 21.289], [8.513, 9.72, 23.26], [2.498, 4.54, 14.534], [4.632, 9.713, 24.746], [5.301, 6.17, 19.523], [7.671, 2.806, 19.406], [8.18, 8.394, 14.971], [3.028, 8.045, 19.188], [0.205, 4.779, 20.591], [6.509, 4.188, 20.434], [5.011, 8.011, 20.547], [0.678, 0.959, 24.357], [10.066, 1.049, 20.591], [7.398, 0.971, 22.977], [8.763, 9.777, 21.135], [0.694, 1.505, 18.465], [5.929, 0.966, 24.37], [8.193, 8.167, 16.932], [3.27, 6.204, 23.266], [8.981, 8.792, 18.734], [1.823, 9.706, 24.784], [8.689, 2.43, 21.168], [4.632, 6.208, 24.748], [2.225, 4.574, 19.854], [1.824, 6.204, 24.784], [0.863, 6.645, 21.252], [7.077, 6.22, 24.798], [1.827, 2.705, 24.784], [9.152, 4.259, 19.346], [4.682, 4.464, 22.782], [0.68, 7.957, 24.361], [4.678, 0.961, 22.785], [0.679, 4.457, 24.36], [2.359, 2.621, 19.22], [1.134, 1.69, 15.614], [4.635, 2.716, 24.739], [9.136, 2.143, 16.493], [4.829, 7.149, 15.89], [9.66, 7.956, 20.5], [2.498, 3.38, 17.222], [4.608, 0.652, 20.664], [5.099, 9.546, 19.098], [7.342, 5.815, 19.411], [9.925, 0.971, 22.773], [3.648, 2.592, 21.045], [9.929, 7.965, 22.777], [4.682, 7.956, 22.788], [9.882, 9.72, 24.731], [5.929, 4.466, 24.372], [8.515, 6.22, 23.266], [4.439, 3.466, 18.749], [7.4, 7.968, 22.98], [7.078, 2.718, 24.792], [7.075, 9.718, 24.789], [7.065, 7.813, 19.964], [4.375, 4.632, 20.516], [3.393, 9.44, 21.234], [2.151, 0.956, 22.969], [9.884, 6.215, 24.739], [6.313, 1.341, 19.968], [8.513, 2.721, 23.261], [3.268, 9.707, 23.267], [7.038, 9.952, 17.348], [7.281, 9.938, 19.64], [6.421, 7.264, 16.969], [9.927, 4.468, 22.776], [2.156, 7.955, 22.976], [7.4, 4.473, 22.982], [2.152, 4.456, 22.971], [0.221, 6.496, 19.042], [9.886, 2.716, 24.733], [5.931, 7.964, 24.375], [3.268, 2.708, 23.262], [3.381, 9.512, 18.084], [2.675, 6.604, 16.463], [5.414, 3.693, 17.227], [9.985, 9.952, 16.074], [7.274, 2.95, 12.995], [2.349, 4.872, 16.233], [8.749, 6.161, 21.04], [3.539, 6.465, 21.224], [1.726, 9.575, 17.107], [5.767, 2.582, 15.388], [8.886, 4.35, 12.425], [8.711, 0.975, 19.113], [7.398, 5.223, 11.739], [0.769, 9.269, 20.534], [6.143, 0.751, 16.431], [0.01, 1.174, 16.76], [5.689, 8.016, 14.273], [9.104, 4.778, 14.013], [10.048, 5.45, 11.539], [2.668, 9.426, 12.336], [1.75, 1.318, 11.704], [4.512, 5.032, 16.314], [6.564, 0.018, 14.756], [3.192, 0.738, 19.133], [2.055, 7.984, 20.785], [0.796, 2.686, 20.662], [3.663, 5.342, 12.862], [0.512, 5.043, 16.727]]}, "structure_after_r2SCAN": {"cell_angstrom": [10.5, 10.5, 30.0], "elements": "Si O O O O Si O Si O O O O O O O O Si O O O O Si Si O Si Si Si Si O O O O O O O O O Si O O O Si Si O O O Si O Si Si Si Si O O Si O O O O O O O Si Si O O Si Si O Si O O Hf O O O Hf O O Hf O Hf Hf Hf O O O Hf Hf Hf O O O O O O O O O O O Hf O Hf Hf O O O Hf Hf O Hf O Hf O O O O O Hf Hf O O O O O Hf O O O O Hf Hf O Hf O O O O O O O Hf Hf Ti O Ti O O Mo O O O O Mo O O O Mo Mo O O O O O O O O Ti O Ti O", "tags": "1111100110011010000000000111011101111111110010011001101101101011000000012121111111212112121212121221222211211111112122222122211122122111222212221111111111111111111111111111", "positions_angstrom": [[2.66, 10.555, 11.072], [5.425, 8.952, 16.743], [7.892, 9.151, 12.707], [2.4, 4.923, 12.111], [7.552, 0.837, 11.225], [8.188, 0.898, 6.851], [1.486, 5.811, 5.202], [6.725, 2.081, 11.751], [5.537, 4.437, 13.638], [5.612, 6.841, 7.198], [10.018, 4.666, 8.461], [9.98, 0.289, 12.017], [7.844, 4.207, 17.857], [2.063, 1.444, 7.822], [8.804, 9.197, 10.313], [3.98, 1.221, 5.873], [5.26, 0.381, 6.444], [0.76, 6.857, 7.517], [5.217, 0.581, 8.044], [10.128, 4.132, 5.955], [8.543, 2.496, 7.177], [6.962, 6.324, 7.997], [1.515, 7.2, 6.111], [6.756, 0.891, 6.039], [4.861, 9.972, 9.152], [1.362, 5.93, 11.416], [0.272, 1.54, 11.351], [1.647, 8.895, 16.107], [9.312, 0.175, 5.876], [5.484, 1.881, 12.79], [6.427, 3.173, 10.592], [5.15, 0.82, 17.054], [3.102, 7.544, 6.325], [2.01, 8.643, 14.541], [4.941, 5.36, 11.29], [4.11, 0.242, 10.363], [6.239, 9.363, 9.744], [2.525, 8.159, 13.09], [1.701, 10.15, 9.825], [0.042, 1.588, 9.7], [6.556, 5.484, 9.294], [7.587, 8.828, 14.261], [1.259, 4.335, 5.915], [4.125, 8.691, 8.459], [1.513, 5.838, 9.8], [7.865, 5.227, 7.131], [2.407, 1.551, 6.191], [3.75, 7.092, 13.29], [11.25, 6.201, 17.588], [0.943, 5.465, 8.338], [9.067, 4.085, 7.21], [7.718, 9.156, 9.126], [11.364, 7.528, 16.582], [0.387, 9.993, 7.741], [8.565, 10.1, 11.627], [10.101, 2.881, 11.984], [1.448, 0.438, 5.496], [9.638, 6.158, 17.604], [7.59, 1.805, 17.261], [7.754, 7.709, 8.43], [1.457, 7.391, 12.107], [8.077, 10.421, 8.196], [6.318, 4.813, 10.719], [6.097, 2.971, 13.901], [0.643, 8.482, 5.558], [5.111, 9.277, 6.119], [0.287, 9.986, 6.118], [4.492, 8.036, 7.003], [2.027, 2.975, 5.458], [0.948, 0.635, 8.742], [1.867, 4.512, 7.418], [7.13, 9.64, 21.314], [9.631, 9.64, 23.276], [3.234, 4.524, 14.614], [5.75, 9.633, 24.762], [6.345, 6.091, 19.507], [8.788, 2.703, 19.3], [8.935, 8.418, 15.005], [4.094, 7.982, 19.182], [1.25, 4.708, 20.635], [7.587, 4.1, 20.38], [6.104, 7.931, 20.6], [1.796, 0.878, 24.373], [11.134, 0.981, 20.63], [8.516, 0.891, 22.993], [9.866, 9.718, 21.139], [1.759, 1.433, 18.55], [7.047, 0.886, 24.386], [9.185, 8.123, 16.966], [4.388, 6.124, 23.282], [9.998, 8.684, 18.758], [2.941, 9.626, 24.8], [9.743, 2.332, 21.132], [5.75, 6.127, 24.764], [3.285, 4.509, 19.864], [2.942, 6.123, 24.8], [1.965, 6.55, 21.271], [8.195, 6.139, 24.814], [2.945, 2.624, 24.8], [10.22, 4.189, 19.344], [5.8, 4.383, 22.798], [1.798, 7.876, 24.377], [5.796, 0.881, 22.801], [1.797, 4.376, 24.376], [3.416, 2.565, 19.297], [1.892, 1.665, 15.735], [5.753, 2.635, 24.755], [10.091, 2.358, 16.897], [5.791, 7.078, 16.236], [10.74, 7.865, 20.524], [3.471, 3.328, 17.265], [5.722, 0.587, 20.706], [6.108, 9.512, 19.175], [8.375, 5.728, 19.351], [11.043, 0.89, 22.789], [4.746, 2.533, 21.076], [11.047, 7.885, 22.793], [5.8, 7.876, 22.804], [11.0, 9.64, 24.747], [7.047, 4.386, 24.388], [9.633, 6.139, 23.282], [5.463, 3.326, 18.777], [8.518, 7.888, 22.996], [8.196, 2.637, 24.808], [8.193, 9.637, 24.805], [8.122, 7.713, 20.03], [5.493, 4.548, 20.544], [4.495, 9.344, 21.263], [3.269, 0.876, 22.985], [11.002, 6.134, 24.755], [7.386, 1.264, 19.855], [9.631, 2.64, 23.277], [4.386, 9.627, 23.283], [7.983, 9.803, 17.431], [8.356, 9.848, 19.65], [7.448, 7.13, 17.197], [11.045, 4.388, 22.792], [3.274, 7.874, 22.992], [8.518, 4.393, 22.998], [3.27, 4.375, 22.987], [1.238, 6.494, 19.071], [11.004, 2.636, 24.749], [7.049, 7.883, 24.391], [4.386, 2.628, 23.278], [4.362, 9.542, 18.19], [3.692, 6.613, 16.531], [6.365, 3.486, 17.22], [10.867, 9.934, 16.282], [7.602, 2.899, 12.961], [3.357, 4.841, 16.332], [9.846, 6.066, 21.036], [4.65, 6.379, 21.238], [2.783, 9.444, 17.078], [6.236, 2.488, 15.394], [9.084, 4.376, 12.486], [9.82, 0.864, 19.067], [7.633, 5.184, 11.674], [1.864, 9.157, 20.524], [6.748, 0.403, 16.569], [0.842, 1.203, 16.969], [6.455, 7.694, 14.475], [9.185, 4.768, 14.096], [10.309, 5.483, 11.721], [2.894, 9.485, 12.24], [1.869, 1.383, 11.654], [5.443, 4.936, 16.435], [7.063, -0.185, 14.836], [4.14, 0.609, 19.329], [3.149, 7.891, 20.803], [1.865, 2.627, 20.734], [4.015, 5.331, 12.907], [1.546, 5.023, 16.836]]}, "run_times": ["melt and quench of 2 cells with the learned potential PET-MAD, 64 runs (172 atoms): 2,129 to 6,232 s each on 4 vCPUs (AMD EPYC, Intel Xeon).", "r²SCAN relaxation, 128 runs (172 atoms): 163 to 1,168 s each on 16 vCPUs (AMD EPYC, Intel Xeon).", "HSE06 single point, 4 runs (172 atoms): 788 to 1,011 s each on 16 vCPUs (AMD EPYC)."]}